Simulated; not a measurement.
{"fragment": "(CH3)2NNH2", "formula": "C2H8N2", "covered_by": "CO*, 12 in the cell, or 10.7 a nm²", "face": "Mo(110)", "about": "Part of a network of reactions for the thermal atomic layer deposition of Mo on itself. The slab was cut from the crystal at rev-vdW-DF2's lattice (a = 3.149 Å), and is 6.7 Å thick, with its lowest 50% of atoms held. In rev-vdW-DF2's tests of this slab with Cl, CO and an adatom, a finer k-mesh than the energies' moved an energy of adsorption by up to 0.03 eV (1.5%), a wider cell (where the site was the same) by 0.02 eV (0.8%), and more held layers by 0.02 eV (0.9%), where the percentages are of those energies' mean size. ", "method": "Plane-wave PAW DFT in our DFT code. rev-vdW-DF2 made the structures and vibrations, from starts that learned potentials proposed, and r²SCAN+rVV10, optB88-vdW and RPBE are single points on those structures. optB88-vdW is close kin to rev-vdW-DF2, so their agreement shows little. RPBE has no dispersion, so it binds large fragments too weakly, to the slab and to each other. A star marks what is adsorbed. Energies are electronic, with no zero-point energy unless they say so. PET-MAD ran with D3 dispersion. The slab is Mo64, with its lowest 32 atoms held, in a cell of 1.12 nm² by 27.5 Å, with a dipole correction. Its k-mesh is 2×2 shifted for structures and 3×3 for energies, which are extrapolated from a Gaussian smearing of 0.2 eV. Each energy had a search for lower electronic states. rev-vdW-DF2's also tested for a magnet, and the other methods have spin only where it found one. In a bond or a structure the slab's atoms are marked (s) and the layer's (l), and z is from the slab's highest atom under the layer alone. Atoms count as bonded within 1.22 times the sum of their covalent radii plus 0.1 Å, and hollows of different stacking aren't told apart. Wavenumbers are with the slab held still, so by the reduced mass the stretch of a bond to one of its atoms is too low, by up to about half where that atom is much the lighter. The layer is held still too, so the stretch of a heavy atom's bond to one of its light atoms can be several times too low. The layer's copies are spectators, and whatever the equation names is added to them. Every structure has that same count, which stay whole on the slab but are arranged anew, and its energy is taken against the layer alone, as its own search arranged it, which needn't be the lowest way. What is added can squeeze the spectators into the rest of a small cell, which can cost more than on a wide face at this coverage. Only a metal atom that is added, bare or in a complex, may bond to spectators, and not if one of its ligands is their like. Any other bond to one counts as another species, and so as another step. Whether such a layer would form, or last at a process's temperature, isn't tested here.", "the_layer_alone_in_rev-vdW-DF2": {"copies_by_their_bonds": {"C to 1 Mo": 8, "C to 3 Mo": 4}}, "known_errors": ["Against 9 binding energies of H, O and small molecules on Ru, Rh and Ir, derived from measurements, the mean absolute error was 0.33 eV (29% of the mean size) in rev-vdW-DF2, 0.49 (43%) in r²SCAN+rVV10, 0.33 (29%) in optB88-vdW and 0.29 (25%) in RPBE. In rev-vdW-DF2, all of them were too strong. RPBE's error is mostly that of NH₃ and two alkanes, which it binds too weakly or not at all. In rev-vdW-DF2, 7 differences between them of over 0.2 eV (0.61 on average) were 25% off, and 100% had the right sign. So rev-vdW-DF2 missed our pass mark (0.2 eV and 25%, with differences under 50% off and 85% right in sign). Trends between faces are barely tested. No measured case had a halogen, a precursor or a large ligand, or was on Mo or a compound.", "That check is of clean faces. Among spectators only two values were checked, water's binding among O on Ru and CO's barrier to burning among O on Rh (with 0.44 of a layer, against the measured 0.5), and the mean absolute error was 0.18 eV (20% of the mean size) in rev-vdW-DF2, 0.33 (37%) in r²SCAN+rVV10, 0.18 (21%) in optB88-vdW and 0.27 (30%) in RPBE. These are too few for a pass.", "A lower arrangement may exist. A fragment that is no step's reactant has seldom had such a start.", "Of 161 random states and tops on covered faces, a search twice as long from another seed found one lower by over 0.1 eV for 29 (18%), by 1.12 eV at most, and only a higher one for 25. It found one for 1 of the 2 that had none.", "In 14 random cases with no spin in the narrower cells, VASP's r²SCAN+rVV10 gave the saddles' heights over their two ends within 0.008 eV of this program's on average (1.0% of their mean size), and 0.04 eV at worst."], "search": "The learned potential PET-MAD relaxed 72 starts, and then 32 changes to the lowest. Another learned potential relaxed the lowest again. DFT relaxed 6 of the proposed structures. The given state is from one that was taken from the path of a step.", "reaction": "(CH3)2NNH2(g) → (CH3)2NNH2*", "its_energy_eV": {"covered": {"rev-vdW-DF2": -1.05, "r²SCAN+rVV10": -1.56, "optB88-vdW": -0.88, "RPBE": 1.63, "range": "3.19 eV, 249% of their mean size (0.68 eV without RPBE)", "signs": "differ, but only by RPBE's"}, "clean": {"rev-vdW-DF2": -1.78, "r²SCAN+rVV10": -1.97, "optB88-vdW": -1.8, "RPBE": -0.61}}, "rise_from_the_clean_face_eV": {"rev-vdW-DF2": 0.72, "r²SCAN+rVV10": 0.42, "optB88-vdW": 0.93, "RPBE": 2.24, "range": "1.82 eV, 169% of their mean size (0.51 eV without RPBE)", "signs": "agree"}, "in_rev-vdW-DF2": {"bonded": "N to 1 Mo (×2)", "bonded_on_the_clean_face": "N to 1 Mo (×2)", "bonds_to_the_slab_Å": {"N5–Mo(s)": [2.41], "N10–Mo(s)": [2.31]}, "own_bonds_Å": {"C1–N5": 1.49, "N5–C6": 1.47, "N5–N10": 1.47}, "bader_charge_e": 0.23, "bader_charges_e": {"C1": 0.26, "N5": -0.7, "C6": 0.27, "N10": -0.74}, "work_function_eV": {"the_layer_alone": 6.63, "with_it": 5.84}, "wavenumbers_cm-1": "148 155 175 187 211 262 310 399 449 471 539 569 811 936 974 1062 1091 1135 1174 1219 1305 1346 1389 1412 1437 1443 1471 1550 2718 2919 2933 3057 3114 3138 3223 3342", "to_the_nearest_spectators_Å": ["H3–O(l) 2.24", "H3–O(l) 2.38", "H9–C(l) 2.49"], "structure_Å": "C1 0.00 0.00 3.44; H2 -1.01 -0.43 3.51; H3 -0.07 1.07 3.26; H4 0.54 -0.18 4.39; N5 0.72 -0.68 2.33; C6 0.85 -2.10 2.68; H7 1.34 -2.22 3.67; H8 1.55 -2.59 1.97; H9 -0.13 -2.57 2.71; N10 2.09 -0.17 2.21; H11 2.71 -0.66 2.88; H12 2.09 0.81 2.51; Mo(s) 0.07 -0.31 0.04; Mo(s) 2.78 -0.31 0.01; O(l) 0.97 3.02 2.86; O(l) -1.74 2.73 2.96; C(l) -2.41 -2.23 1.76"}, "run_times": ["a search for a fragment's layers with the learned potential PET-MAD (104 atoms): 2,762 s on 16 vCPUs (AMD EPYC).", "anneals by molecular dynamics, and relaxations with a learned potential, and not DFT (88 atoms): 91 s on one shared H100.", "relaxations with a learned potential, and not DFT, 2 runs (88 to 100 atoms): 1 s each on one shared H100.", "rev-vdW-DF2 relaxation of a slab in our DFT code, 10 runs (88 to 100 atoms): 81 to 609 s each on 16 vCPUs (AMD EPYC, Intel Xeon).", "rev-vdW-DF2 single point on a slab in our DFT code, with a search for lower electronic states, 4 runs (88 to 100 atoms): 29 to 801 s each on 16 vCPUs (AMD EPYC, Intel Xeon).", "a search for a fragment's poses with the learned potential PET-MAD (76 atoms): 251 s on 16 vCPUs (AMD EPYC).", "a search for a fragment's poses among spectators with the learned potential PET-MAD (100 atoms): 800 s on 16 vCPUs (Intel Xeon).", "r²SCAN+rVV10 single point on a slab in our DFT code, with a search for lower electronic states, 2 runs (88 to 100 atoms): 170 to 245 s each on 16 vCPUs (AMD EPYC, Intel Xeon).", "optB88-vdW single point on a slab in our DFT code, with a search for lower electronic states, 2 runs (88 to 100 atoms): 98 to 154 s each on 16 vCPUs (AMD EPYC, Intel Xeon).", "RPBE single point on a slab in our DFT code, with a search for lower electronic states, 2 runs (88 to 100 atoms): 43 to 90 s each on 16 vCPUs (AMD EPYC, Intel Xeon).", "rev-vdW-DF2 force constants of an adsorbate by finite differences in our DFT code, 2 runs (100 atoms): 1,013 to 1,048 s each on 16 vCPUs (Intel Xeon)."]}